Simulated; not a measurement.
{"material": "monolayer MoTe₂ on Al(111)", "family": "contacts to monolayer semiconductors", "design": {"channel": "MoTe2", "contact": "Al", "face": null}, "system": "monolayer MoTe₂ on Al(111)", "channel": "MoTe₂", "contact": "Al", "contact_structure": "fcc", "contact_face": "(111)", "method": "One unstrained sheet on a slab of the contact, relaxed in r²SCAN+rVV10 by our DFT code, with 0.1 eV of Gaussian smearing, from a structure that the learned potential PET-MAD had chosen and relaxed. The Fermi level and the electrostatic potential are from r²SCAN+rVV10 single points in our DFT code. The work of separation is from r²SCAN+rVV10 single points on the whole and its two parts, in our DFT code. The free sheet's HSE06 band edges, from our DFT code, with corrections for spin–orbit coupling and the k-mesh from r²SCAN+rVV10 in VASP 6.6.1 (our patched build), are placed by the electrostatic potential at the sheet's innermost atoms. The values are the cells' weighted mean. The sheet can shift the work function even of this contact's underside, so that is taken from a single point on each bare slab, with the contact's atoms left in place, in r²SCAN+rVV10 in our DFT code. The change in the vacuum level is counted from that bare underside too, so it includes any change that the sheet makes by moving the contact's top atoms.", "check_against_measurements": {"summary": "Against published spectra of 18 monolayers on clean conductors (such as those of Bruix et al.), hole barriers were 0.20 eV off (root mean square, and 0.64 at worst), and the change from one channel to another 0.13 eV off, while three monolayer transistors' electron barriers (Xing et al. and Liu et al.) were 0.16 to 0.63 eV under the calculated ones. The change from one contact to another is much less sure: in those spectra it was 0.23 eV off, no better than predicting no change (0.20), and in devices, mostly of thicker flakes that were calculated as one sheet, it was 0.34 eV off against 0.42, a gain that rests on one laboratory's series, with only 5 of 14 large calculated changes measured at half their size or more. One more measured contact gave no result, as its relaxation didn't settle. A later comparison, with one spectrum each of MoSSe, WSSe, PtTe₂, phosphorene, arsenene and PbI₂ (such as that of Sakano et al.), was worse: their hole barriers were 0.38 eV off (0.73 for phosphorene), and a change of channel 0.41 eV, against 0.73 for predicting none. Beyond those, only the dichalcogenides of Mo and W, PtSe₂, InSe and GaSe were compared. The other properties, the metallic compounds and most of the other contacts weren't.", "properties": {"electron barrier": {"bar": "missed, with an error of 0.23 eV in a change of contact in spectra, against 0.20 for predicting no change, though it met the bar in devices and, over all the spectra, for a change of channel", "least_change_taken_as_resolved": "0.45 eV"}, "hole barrier": {"bar": "missed, with an error of 0.23 eV in a change of contact in spectra, against 0.20 for predicting no change, though it met the bar in devices and, over all the spectra, for a change of channel", "least_change_taken_as_resolved": "0.45 eV"}}, "failed": {"a barrier's change between two contacts, against spectra": "an error in a change of 0.23 eV, against a bar of 0.40 and 0.20 for predicting no change, though it beat that against devices"}}, "limits": "This is an ideal, clean and static contact to an undoped sheet, unlike a metal that is evaporated straight onto one. The free sheet's edges are moved rigidly, which leaves out the contact's screening of the gap and the mixing of their states. Barriers read from transistors can be far lower. Only pure Fe, Co and Ni have spin, and no charge density wave is looked for, though a contact's free top layer can relax into one. A thin slab's work function and the change in its vacuum level swing with its thickness, and the sheet can settle differently on each slab. Here the two slabs' changes are 0.17 eV apart (4.2% of the work function).", "definitions": "The electron barrier is the sheet's conduction edge less the Fermi level, and the hole barrier the Fermi level less its valence edge. The spacing is between the two facing planes of atoms. The work of separation parts the two without letting either relax.", "free_sheet": {"structure": "2H", "lattice_A": [3.539, 3.539], "ionisation_energy_eV": 5.079, "electron_affinity_eV": 3.703}, "values": {"electron_barrier_eV": 0.448, "hole_barrier_eV": 0.928, "work_function_of_slab_underside_eV": 4.141, "vacuum_level_change_on_adding_sheet_eV": -0.004, "rigid_work_of_separation_J_per_m2": 0.424, "spacing_between_outer_planes_A": 3.264}, "cells": [{"contact_thickness": "4 planes", "contact_strains": [-0.0029, -0.0029], "area_A2": 130.14, "weight": 0.5, "values": {"electron_barrier_eV": 0.328, "hole_barrier_eV": 1.048, "work_function_of_slab_underside_eV": 4.091, "vacuum_level_change_on_adding_sheet_eV": -0.091, "rigid_work_of_separation_J_per_m2": 0.439, "spacing_between_outer_planes_A": 3.133}, "largest_force_eV_per_A": 0.015, "structure_from_learned_potential": {"cell_A": [[-0.0, 12.259, 0.0], [-10.616, -6.129, 0.0], [0.0, 0.0, 27.679]], "symbols": ["Mo", "Te", "Te", "Mo", "Te", "Te", "Mo", "Te", "Te", "Mo", "Te", "Te", "Mo", "Te", "Te", "Mo", "Te", "Te", "Mo", "Te", "Te", "Mo", "Te", "Te", "Mo", "Te", "Te", "Mo", "Te", "Te", "Mo", "Te", "Te", "Mo", "Te", "Te", "Al", "Al", "Al", "Al", "Al", "Al", "Al", "Al", "Al", "Al", "Al", "Al", "Al", "Al", "Al", "Al", "Al", "Al", "Al", "Al", "Al", "Al", "Al", "Al", "Al", "Al", "Al", "Al", "Al", "Al", "Al", "Al", "Al", "Al", "Al", "Al", "Al", "Al", "Al", "Al", "Al", "Al", "Al", "Al", "Al", "Al", "Al", "Al", "Al", "Al", "Al", "Al", "Al", "Al", "Al", "Al", "Al", "Al", "Al", "Al", "Al", "Al", "Al", "Al", "Al", "Al", "Al", "Al", "Al", "Al", "Al", "Al", "Al", "Al", "Al", "Al"], "positions_A": [[-15.715, 1.194, 18.858], [-15.721, 3.23, 20.654], [-15.705, 3.232, 17.051], [-12.172, 1.188, 18.866], [-12.178, 3.223, 20.672], [-12.165, 3.238, 17.08], [-13.944, 4.252, 18.875], [-13.957, 6.294, 20.667], [-13.939, 6.287, 17.072], [-15.722, 7.317, 18.861], [-15.719, 9.359, 20.653], [-15.723, 9.361, 17.056], [-10.408, 4.257, 18.888], [-10.407, 6.299, 20.679], [-10.415, 6.291, 17.089], [-12.182, 7.313, 18.882], [-12.181, 9.362, 20.66], [-12.181, 9.343, 17.064], [-13.95, 10.38, 18.858], [-13.947, 12.422, 20.652], [-13.939, 12.429, 17.056], [-6.876, 4.26, 18.867], [-6.865, 6.3, 20.659], [-6.882, 6.302, 17.064], [-8.644, 7.323, 18.875], [-8.636, 9.366, 20.656], [-8.647, 9.353, 17.052], [-10.411, 10.378, 18.861], [-10.404, 12.419, 20.654], [-10.407, 12.428, 17.053], [-6.87, 10.384, 18.854], [-6.872, 12.421, 20.649], [-6.868, 12.429, 17.042], [-8.64, 13.449, 18.86], [-8.633, 15.484, 20.666], [-8.647, 15.504, 17.07], [-9.521, -3.547, 13.985], [-6.712, -3.232, 13.931], [-8.392, -0.964, 13.921], [-10.063, 1.308, 13.967], [-5.583, -0.643, 13.935], [-7.267, 1.633, 13.938], [-8.941, 3.889, 14.029], [-2.796, -0.324, 14.028], [-4.467, 1.943, 13.939], [-6.147, 4.206, 13.938], [-7.836, 6.458, 13.994], [-0.012, 0.006, 14.051], [-1.69, 2.263, 13.994], [-3.359, 4.524, 13.905], [-5.037, 6.77, 13.915], [-0.577, 4.848, 13.931], [-2.243, 7.104, 13.941], [-3.908, 9.349, 13.969], [-1.117, 9.682, 14.04], [-0.186, 1.613, 11.634], [-8.009, -4.194, 11.634], [-9.685, -1.936, 11.634], [-0.745, 6.452, 11.634], [-6.891, -1.613, 11.634], [-8.568, 0.645, 11.634], [-10.244, 2.903, 11.634], [-4.098, -1.29, 11.634], [-5.774, 0.968, 11.634], [-7.45, 3.226, 11.634], [-9.126, 5.484, 11.634], [-1.304, 11.291, 11.634], [-2.98, 1.29, 11.634], [-4.656, 3.549, 11.634], [-6.333, 5.807, 11.634], [-1.862, 3.871, 11.634], [-3.539, 6.129, 11.634], [-5.215, 8.388, 11.634], [-2.421, 8.71, 11.634], [-1.49, 0.645, 9.327], [-9.313, -5.162, 9.327], [-0.372, 3.226, 9.327], [-2.049, 5.484, 9.327], [-8.195, -2.581, 9.327], [-9.871, -0.323, 9.327], [-0.931, 8.065, 9.327], [-5.401, -2.258, 9.327], [-7.078, 0.0, 9.327], [-8.754, 2.258, 9.327], [-10.43, 4.516, 9.327], [-2.608, 10.323, 9.327], [-4.284, 0.323, 9.327], [-5.96, 2.581, 9.327], [-7.636, 4.839, 9.327], [-3.166, 2.903, 9.327], [-4.843, 5.162, 9.327], [-6.519, 7.42, 9.327], [-3.725, 7.742, 9.327], [-2.794, -0.323, 7.0], [0.0, 0.0, 7.0], [-1.676, 2.258, 7.0], [-3.352, 4.516, 7.0], [-9.499, -3.549, 7.0], [-0.559, 4.839, 7.0], [-2.235, 7.097, 7.0], [-6.705, -3.226, 7.0], [-8.381, -0.968, 7.0], [-10.058, 1.29, 7.0], [-1.118, 9.678, 7.0], [-3.911, 9.355, 7.0], [-5.588, -0.645, 7.0], [-7.264, 1.613, 7.0], [-8.94, 3.871, 7.0], [-4.47, 1.936, 7.0], [-6.146, 4.194, 7.0], [-7.823, 6.452, 7.0], [-5.029, 6.775, 7.0]]}, "structure_after_dft": {"cell_A": [[-0.0, 12.259, 0.0], [-10.616, -6.129, 0.0], [0.0, 0.0, 27.679]], "symbols": ["Mo", "Te", "Te", "Mo", "Te", "Te", "Mo", "Te", "Te", "Mo", "Te", "Te", "Mo", "Te", "Te", "Mo", "Te", "Te", "Mo", "Te", "Te", "Mo", "Te", "Te", "Mo", "Te", "Te", "Mo", "Te", "Te", "Mo", "Te", "Te", "Mo", "Te", "Te", "Al", "Al", "Al", "Al", "Al", "Al", "Al", "Al", "Al", "Al", "Al", "Al", "Al", "Al", "Al", "Al", "Al", "Al", "Al", "Al", "Al", "Al", "Al", "Al", "Al", "Al", "Al", "Al", "Al", "Al", "Al", "Al", "Al", "Al", "Al", "Al", "Al", "Al", "Al", "Al", "Al", "Al", "Al", "Al", "Al", "Al", "Al", "Al", "Al", "Al", "Al", "Al", "Al", "Al", "Al", "Al", "Al", "Al", "Al", "Al", "Al", "Al", "Al", "Al", "Al", "Al", "Al", "Al", "Al", "Al", "Al", "Al", "Al", "Al", "Al", "Al"], "positions_A": [[-15.717, 1.192, 18.83], [-15.721, 3.232, 20.624], [-15.71, 3.227, 17.031], [-12.174, 1.188, 18.833], [-12.179, 3.229, 20.632], [-12.169, 3.235, 17.047], [-13.946, 4.251, 18.835], [-13.953, 6.295, 20.629], [-13.94, 6.288, 17.042], [-15.72, 7.316, 18.829], [-15.718, 9.359, 20.624], [-15.717, 9.363, 17.032], [-10.408, 4.255, 18.841], [-10.409, 6.299, 20.635], [-10.416, 6.293, 17.051], [-12.181, 7.314, 18.838], [-12.179, 9.363, 20.627], [-12.184, 9.352, 17.038], [-13.95, 10.38, 18.83], [-13.948, 12.425, 20.624], [-13.945, 12.426, 17.034], [-6.873, 4.256, 18.832], [-6.87, 6.299, 20.626], [-6.878, 6.299, 17.037], [-8.643, 7.32, 18.834], [-8.639, 9.365, 20.623], [-8.65, 9.355, 17.032], [-10.41, 10.381, 18.829], [-10.406, 12.424, 20.624], [-10.411, 12.432, 17.031], [-6.87, 10.383, 18.826], [-6.871, 12.424, 20.622], [-6.867, 12.429, 17.027], [-8.638, 13.448, 18.829], [-8.636, 15.488, 20.629], [-8.642, 15.504, 17.042], [-9.506, -3.543, 13.911], [-6.707, -3.222, 13.876], [-8.383, -0.967, 13.864], [-10.055, 1.289, 13.902], [-5.591, -0.645, 13.876], [-7.266, 1.617, 13.883], [-8.939, 3.876, 13.94], [-2.801, -0.323, 13.938], [-4.478, 1.937, 13.89], [-6.149, 4.202, 13.891], [-7.825, 6.462, 13.925], [-0.004, 0.004, 13.966], [-1.687, 2.26, 13.925], [-3.358, 4.517, 13.873], [-5.03, 6.778, 13.877], [-0.564, 4.838, 13.884], [-2.235, 7.096, 13.895], [-3.912, 9.354, 13.91], [-1.118, 9.676, 13.952], [-0.186, 1.613, 11.606], [-8.009, -4.194, 11.606], [-9.685, -1.936, 11.606], [-0.745, 6.452, 11.606], [-6.891, -1.613, 11.606], [-8.568, 0.645, 11.606], [-10.244, 2.903, 11.606], [-4.098, -1.29, 11.606], [-5.774, 0.968, 11.606], [-7.45, 3.226, 11.606], [-9.126, 5.484, 11.606], [-1.304, 11.291, 11.606], [-2.98, 1.29, 11.606], [-4.656, 3.549, 11.606], [-6.333, 5.807, 11.606], [-1.862, 3.871, 11.606], [-3.539, 6.129, 11.606], [-5.215, 8.388, 11.606], [-2.421, 8.71, 11.606], [-1.49, 0.645, 9.372], [-9.313, -5.162, 9.372], [-0.372, 3.226, 9.372], [-2.049, 5.484, 9.372], [-8.195, -2.581, 9.372], [-9.871, -0.323, 9.372], [-0.931, 8.065, 9.372], [-5.401, -2.258, 9.372], [-7.078, 0.0, 9.372], [-8.754, 2.258, 9.372], [-10.43, 4.516, 9.372], [-2.608, 10.323, 9.372], [-4.284, 0.323, 9.372], [-5.96, 2.581, 9.372], [-7.636, 4.839, 9.372], [-3.166, 2.903, 9.372], [-4.843, 5.162, 9.372], [-6.519, 7.42, 9.372], [-3.725, 7.742, 9.372], [-2.794, -0.323, 7.088], [0.0, 0.0, 7.088], [-1.676, 2.258, 7.088], [-3.352, 4.516, 7.088], [-9.499, -3.549, 7.088], [-0.559, 4.839, 7.088], [-2.235, 7.097, 7.088], [-6.705, -3.226, 7.088], [-8.381, -0.968, 7.088], [-10.058, 1.29, 7.088], [-1.118, 9.678, 7.088], [-3.911, 9.355, 7.088], [-5.588, -0.645, 7.088], [-7.264, 1.613, 7.088], [-8.94, 3.871, 7.088], [-4.47, 1.936, 7.088], [-6.146, 4.194, 7.088], [-7.823, 6.452, 7.088], [-5.029, 6.775, 7.088]]}}, {"contact_thickness": "5 planes", "contact_strains": [-0.0029, -0.0029], "area_A2": 130.14, "weight": 0.5, "values": {"electron_barrier_eV": 0.569, "hole_barrier_eV": 0.807, "work_function_of_slab_underside_eV": 4.191, "vacuum_level_change_on_adding_sheet_eV": 0.083, "rigid_work_of_separation_J_per_m2": 0.409, "spacing_between_outer_planes_A": 3.395}, "largest_force_eV_per_A": 0.014, "structure_from_learned_potential": {"cell_A": [[-0.0, 12.259, 0.0], [-10.616, -6.129, 0.0], [0.0, 0.0, 30.007]], "symbols": ["Mo", "Te", "Te", "Mo", "Te", "Te", "Mo", "Te", "Te", "Mo", "Te", "Te", "Mo", "Te", "Te", "Mo", "Te", "Te", "Mo", "Te", "Te", "Mo", "Te", "Te", "Mo", "Te", "Te", "Mo", "Te", "Te", "Mo", "Te", "Te", "Mo", "Te", "Te", "Al", "Al", "Al", "Al", "Al", "Al", "Al", "Al", "Al", "Al", "Al", "Al", "Al", "Al", "Al", "Al", "Al", "Al", "Al", "Al", "Al", "Al", "Al", "Al", "Al", "Al", "Al", "Al", "Al", "Al", "Al", "Al", "Al", "Al", "Al", "Al", "Al", "Al", "Al", "Al", "Al", "Al", "Al", "Al", "Al", "Al", "Al", "Al", "Al", "Al", "Al", "Al", "Al", "Al", "Al", "Al", "Al", "Al", "Al", "Al", "Al", "Al", "Al", "Al", "Al", "Al", "Al", "Al", "Al", "Al", "Al", "Al", "Al", "Al", "Al", "Al", "Al", "Al", "Al", "Al", "Al", "Al", "Al", "Al", "Al", "Al", "Al", "Al", "Al", "Al", "Al", "Al", "Al", "Al", "Al"], "positions_A": [[-15.715, 1.194, 21.184], [-15.722, 3.23, 22.98], [-15.705, 3.232, 19.377], [-12.172, 1.186, 21.193], [-12.179, 3.222, 22.999], [-12.165, 3.238, 19.408], [-13.946, 4.252, 21.202], [-13.958, 6.294, 22.994], [-13.938, 6.287, 19.4], [-15.723, 7.317, 21.187], [-15.719, 9.359, 22.979], [-15.723, 9.361, 19.382], [-10.408, 4.256, 21.216], [-10.406, 6.3, 23.007], [-10.415, 6.291, 19.418], [-12.183, 7.313, 21.21], [-12.181, 9.364, 22.986], [-12.182, 9.342, 19.391], [-13.951, 10.38, 21.184], [-13.948, 12.421, 22.979], [-13.939, 12.428, 19.383], [-6.875, 4.259, 21.194], [-6.864, 6.3, 22.986], [-6.881, 6.301, 19.391], [-8.642, 7.323, 21.203], [-8.635, 9.367, 22.981], [-8.647, 9.352, 19.378], [-10.41, 10.378, 21.187], [-10.403, 12.418, 22.98], [-10.408, 12.427, 19.379], [-6.87, 10.384, 21.178], [-6.872, 12.42, 22.974], [-6.868, 12.429, 19.368], [-8.64, 13.448, 21.186], [-8.632, 15.482, 22.993], [-8.648, 15.505, 19.398], [-9.524, -3.548, 16.302], [-6.715, -3.232, 16.253], [-8.393, -0.964, 16.245], [-10.064, 1.309, 16.285], [-5.585, -0.645, 16.256], [-7.268, 1.632, 16.259], [-8.944, 3.889, 16.349], [-2.798, -0.325, 16.348], [-4.469, 1.941, 16.258], [-6.15, 4.205, 16.258], [-7.839, 6.458, 16.311], [-0.015, 0.005, 16.37], [-1.692, 2.262, 16.313], [-3.361, 4.523, 16.23], [-5.04, 6.77, 16.238], [-0.578, 4.848, 16.252], [-2.244, 7.104, 16.261], [-3.91, 9.348, 16.288], [-1.119, 9.683, 16.359], [-0.186, 1.613, 13.958], [-8.009, -4.194, 13.958], [-9.685, -1.936, 13.958], [-0.745, 6.452, 13.958], [-6.891, -1.613, 13.958], [-8.568, 0.645, 13.958], [-10.244, 2.903, 13.958], [-4.098, -1.29, 13.958], [-5.774, 0.968, 13.958], [-7.45, 3.226, 13.958], [-9.126, 5.484, 13.958], [-1.304, 11.291, 13.958], [-2.98, 1.29, 13.958], [-4.656, 3.549, 13.958], [-6.333, 5.807, 13.958], [-1.862, 3.871, 13.958], [-3.539, 6.129, 13.958], [-5.215, 8.388, 13.958], [-2.421, 8.71, 13.958], [-1.49, 0.645, 11.645], [-9.313, -5.162, 11.645], [-0.372, 3.226, 11.645], [-2.049, 5.484, 11.645], [-8.195, -2.581, 11.645], [-9.871, -0.323, 11.645], [-0.931, 8.065, 11.645], [-5.401, -2.258, 11.645], [-7.078, 0.0, 11.645], [-8.754, 2.258, 11.645], [-10.43, 4.516, 11.645], [-2.608, 10.323, 11.645], [-4.284, 0.323, 11.645], [-5.96, 2.581, 11.645], [-7.636, 4.839, 11.645], [-3.166, 2.903, 11.645], [-4.843, 5.162, 11.645], [-6.519, 7.42, 11.645], [-3.725, 7.742, 11.645], [-2.794, -0.323, 9.33], [0.0, 0.0, 9.33], [-1.676, 2.258, 9.33], [-3.352, 4.516, 9.33], [-9.499, -3.549, 9.33], [-0.559, 4.839, 9.33], [-2.235, 7.097, 9.33], [-6.705, -3.226, 9.33], [-8.381, -0.968, 9.33], [-10.058, 1.29, 9.33], [-1.118, 9.678, 9.33], [-3.911, 9.355, 9.33], [-5.588, -0.645, 9.33], [-7.264, 1.613, 9.33], [-8.94, 3.871, 9.33], [-4.47, 1.936, 9.33], [-6.146, 4.194, 9.33], [-7.823, 6.452, 9.33], [-5.029, 6.775, 9.33], [-4.098, -1.29, 7.0], [-1.304, 11.291, 7.0], [-2.98, 1.29, 7.0], [-4.656, 3.549, 7.0], [-0.186, 1.613, 7.0], [-1.862, 3.871, 7.0], [-3.539, 6.129, 7.0], [-8.009, -4.194, 7.0], [-9.685, -1.936, 7.0], [-0.745, 6.452, 7.0], [-2.421, 8.71, 7.0], [-5.215, 8.388, 7.0], [-6.891, -1.613, 7.0], [-8.568, 0.645, 7.0], [-10.244, 2.903, 7.0], [-5.774, 0.968, 7.0], [-7.45, 3.226, 7.0], [-9.126, 5.484, 7.0], [-6.333, 5.807, 7.0]]}, "structure_after_dft": {"cell_A": [[-0.0, 12.259, 0.0], [-10.616, -6.129, 0.0], [0.0, 0.0, 30.007]], "symbols": ["Mo", "Te", "Te", "Mo", "Te", "Te", "Mo", "Te", "Te", "Mo", "Te", "Te", "Mo", "Te", "Te", "Mo", "Te", "Te", "Mo", "Te", "Te", "Mo", "Te", "Te", "Mo", "Te", "Te", "Mo", "Te", "Te", "Mo", "Te", "Te", "Mo", "Te", "Te", "Al", "Al", "Al", "Al", "Al", "Al", "Al", "Al", "Al", "Al", "Al", "Al", "Al", "Al", "Al", "Al", "Al", "Al", "Al", "Al", "Al", "Al", "Al", "Al", "Al", "Al", "Al", "Al", "Al", "Al", "Al", "Al", "Al", "Al", "Al", "Al", "Al", "Al", "Al", "Al", "Al", "Al", "Al", "Al", "Al", "Al", "Al", "Al", "Al", "Al", "Al", "Al", "Al", "Al", "Al", "Al", "Al", "Al", "Al", "Al", "Al", "Al", "Al", "Al", "Al", "Al", "Al", "Al", "Al", "Al", "Al", "Al", "Al", "Al", "Al", "Al", "Al", "Al", "Al", "Al", "Al", "Al", "Al", "Al", "Al", "Al", "Al", "Al", "Al", "Al", "Al", "Al", "Al", "Al", "Al"], "positions_A": [[-15.722, 1.184, 21.431], [-15.721, 3.227, 23.223], [-15.719, 3.224, 19.631], [-12.181, 1.185, 21.43], [-12.181, 3.227, 23.224], [-12.178, 3.228, 19.628], [-13.949, 4.248, 21.43], [-13.952, 6.29, 23.224], [-13.948, 6.286, 19.629], [-15.721, 7.311, 21.43], [-15.723, 9.355, 23.224], [-15.721, 9.357, 19.632], [-10.413, 4.25, 21.429], [-10.414, 6.291, 23.225], [-10.417, 6.29, 19.628], [-12.183, 7.31, 21.431], [-12.183, 9.354, 23.224], [-12.185, 9.352, 19.632], [-13.953, 10.376, 21.432], [-13.951, 12.421, 23.224], [-13.951, 12.421, 19.632], [-6.877, 4.25, 21.431], [-6.876, 6.292, 23.224], [-6.879, 6.293, 19.631], [-8.647, 7.313, 21.43], [-8.644, 9.356, 23.223], [-8.65, 9.354, 19.631], [-10.414, 10.376, 21.431], [-10.412, 12.421, 23.223], [-10.414, 12.424, 19.63], [-6.875, 10.377, 21.429], [-6.875, 12.42, 23.222], [-6.873, 12.421, 19.63], [-8.644, 13.445, 21.429], [-8.645, 15.486, 23.224], [-8.644, 15.492, 19.629], [-9.498, -3.548, 16.238], [-6.703, -3.222, 16.213], [-8.38, -0.966, 16.207], [-10.051, 1.292, 16.229], [-5.585, -0.646, 16.214], [-7.263, 1.617, 16.216], [-8.938, 3.877, 16.266], [-2.792, -0.325, 16.263], [-4.473, 1.934, 16.221], [-6.148, 4.201, 16.223], [-7.822, 6.46, 16.246], [0.001, 0.002, 16.299], [-1.678, 2.253, 16.245], [-3.352, 4.514, 16.215], [-5.023, 6.781, 16.216], [-0.555, 4.834, 16.217], [-2.224, 7.096, 16.223], [-3.903, 9.356, 16.231], [-1.11, 9.678, 16.28], [-0.186, 1.613, 13.871], [-8.009, -4.194, 13.871], [-9.685, -1.936, 13.871], [-0.745, 6.452, 13.871], [-6.891, -1.613, 13.871], [-8.568, 0.645, 13.871], [-10.244, 2.903, 13.871], [-4.098, -1.29, 13.871], [-5.774, 0.968, 13.871], [-7.45, 3.226, 13.871], [-9.126, 5.484, 13.871], [-1.304, 11.291, 13.871], [-2.98, 1.29, 13.871], [-4.656, 3.549, 13.871], [-6.333, 5.807, 13.871], [-1.862, 3.871, 13.871], [-3.539, 6.129, 13.871], [-5.215, 8.388, 13.871], [-2.421, 8.71, 13.871], [-1.49, 0.645, 11.554], [-9.313, -5.162, 11.554], [-0.372, 3.226, 11.554], [-2.049, 5.484, 11.554], [-8.195, -2.581, 11.554], [-9.871, -0.323, 11.554], [-0.931, 8.065, 11.554], [-5.401, -2.258, 11.554], [-7.078, 0.0, 11.554], [-8.754, 2.258, 11.554], [-10.43, 4.516, 11.554], [-2.608, 10.323, 11.554], [-4.284, 0.323, 11.554], [-5.96, 2.581, 11.554], [-7.636, 4.839, 11.554], [-3.166, 2.903, 11.554], [-4.843, 5.162, 11.554], [-6.519, 7.42, 11.554], [-3.725, 7.742, 11.554], [-2.794, -0.323, 9.232], [0.0, 0.0, 9.232], [-1.676, 2.258, 9.232], [-3.352, 4.516, 9.232], [-9.499, -3.549, 9.232], [-0.559, 4.839, 9.232], [-2.235, 7.097, 9.232], [-6.705, -3.226, 9.232], [-8.381, -0.968, 9.232], [-10.058, 1.29, 9.232], [-1.118, 9.678, 9.232], [-3.911, 9.355, 9.232], [-5.588, -0.645, 9.232], [-7.264, 1.613, 9.232], [-8.94, 3.871, 9.232], [-4.47, 1.936, 9.232], [-6.146, 4.194, 9.232], [-7.823, 6.452, 9.232], [-5.029, 6.775, 9.232], [-4.098, -1.29, 6.868], [-1.304, 11.291, 6.868], [-2.98, 1.29, 6.868], [-4.656, 3.549, 6.868], [-0.186, 1.613, 6.868], [-1.862, 3.871, 6.868], [-3.539, 6.129, 6.868], [-8.009, -4.194, 6.868], [-9.685, -1.936, 6.868], [-0.745, 6.452, 6.868], [-2.421, 8.71, 6.868], [-5.215, 8.388, 6.868], [-6.891, -1.613, 6.868], [-8.568, 0.645, 6.868], [-10.244, 2.903, 6.868], [-5.774, 0.968, 6.868], [-7.45, 3.226, 6.868], [-9.126, 5.484, 6.868], [-6.333, 5.807, 6.868]]}}], "run_times": ["starting structure from the learned potential PET-MAD, 2 runs (112 to 131 atoms): 41 to 80 s each on 16 vCPUs (AMD EPYC).", "r²SCAN+rVV10 relaxation in our DFT code, 2 runs (112 to 131 atoms): 382 to 405 s each on 60 vCPUs (AMD EPYC).", "r²SCAN+rVV10 single point in our DFT code, 2 runs (112 to 131 atoms): 109 to 125 s each on 60 vCPUs (AMD EPYC).", "r²SCAN+rVV10 single points on the whole and its two parts in our DFT code, 2 runs (112 to 131 atoms): 81 to 143 s each on 60 vCPUs (AMD EPYC).", "single point in r²SCAN+rVV10, in our DFT code, 2 runs (76 to 95 atoms): 27 to 51 s each on 16 vCPUs (Intel Xeon)."]}